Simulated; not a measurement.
{"formula": "Ti6InSb2", "space_group": "P-62m", "property": "orbital make-up of the electronic states", "method": {"name": "r²SCAN, with Löwdin's projections of the states", "program": "our DFT code", "known_error": "In our tests on 61 crystals, our DFT code and VASP agreed within 0.05 eV on a centre and 1 point on a share nine times in ten, but another choice of orbitals often changes a share by 10 to 60% of itself, and typically moves a centre by 0.1 eV, or by 0.3 for an early metal's d and 0.7 for a metal's p."}, "notes": ["Our DFT code projects the states on free atoms' orbitals, made orthogonal by Löwdin's method, and our own script averages over energy, so counts and shares are approximate.", "A shell's centre is the mean energy of the middle 80% of its filled states, over all its element's atoms, and its marks are the means around their 10% and 90% points. Its count includes its share of the bonds, so a formally empty shell has one too.", "Energies are from the Fermi level, and states are counted down to −17 eV. A shell may have gaps between its marks, so its centre is a mean and needn't be a level. Weight in a distant band can pull a mark far out, and the centre too.", "Densities of states are of both spins, and are converged to about 5%, except beside narrow peaks and in dips. Those at the Fermi level are averaged over about 0.1 eV, so beside a steep edge they take in its tail.", "The rest of the states lies in shells that aren't named, such as most elements' outer s, or in no orbital, as between the atoms. Most metals' empty p shells aren't projected on, so their neighbours' counts and shares take in part of that weight.", "These states are calculated without spin–orbit coupling, which would split In 5p and Sb 5p."], "structure": {"cell": {"a": 7.267, "c": 3.73}, "sites": [["Ti", "3f", 0.408, 0, 0], ["Ti", "3g", 0.7407, 0, 0.5], ["In", "1a", 0, 0, 0], ["Sb", "2d", "1/3", "2/3", 0.5]], "relaxed_in": "r²SCAN", "starting_structure": "a calculated one from the Open Quantum Materials Database"}, "values": {"filled_shells": {"Ti 3d": {"electrons_per_atom": 3.0, "centre_eV": -1.32, "lower_mark_eV": -4.1, "upper_mark_eV": -0.3}, "In 5s": {"electrons_per_atom": 1.2, "centre_eV": -6.35, "lower_mark_eV": -7.4, "upper_mark_eV": -3.9}, "In 5p": {"electrons_per_atom": 2.8, "centre_eV": -2.25, "lower_mark_eV": -4.7, "upper_mark_eV": -1.0}, "Sb 5s": {"electrons_per_atom": 1.5, "centre_eV": -10.44, "lower_mark_eV": -11.2, "upper_mark_eV": -8.1}, "Sb 5p": {"electrons_per_atom": 3.8, "centre_eV": -3.8, "lower_mark_eV": -5.2, "upper_mark_eV": -2.0}}, "states_at_the_fermi_level_per_eV_per_atom": 0.48, "mean_states_per_eV_per_atom_in_ranges_from_the_fermi_level": {"−1.5 to 0 eV": 1.03, "−0.3 to 0 eV": 0.71, "0 to 0.3 eV": 0.39, "0 to 1.5 eV": 1.03}, "shares_at_the_fermi_level_percent": {"Ti 3d": 92, "Sb 5p": 2, "In 5p": 1, "the rest": 5}, "states_at_the_fermi_level_per_eV_per_atom_of_its_element": {"Ti 3d": 0.67, "In 5s": 0.008, "In 5p": 0.032, "Sb 5s": 0.002, "Sb 5p": 0.046}}, "ground_state": {"method": "r²SCAN", "program": "our DFT code", "energy_above_hull_meV_per_atom": 95, "magnetic_order": "none"}, "notes_on_the_results": {"notes": ["Within 1.5 eV of the Fermi level the density of states, per eV and atom and averaged over about 0.1 eV, is highest (2.01) at −0.90 eV. It stays above half of that from −1.13 to −0.53 eV. Within 1.5 eV of the Fermi level it is lowest (0.15) at −1.40 eV."]}, "run_times": {"this_property": ["Our DFT code, r²SCAN single point with density of states (9 atoms, 360 k-points, 2,178-point k-mesh for the density of states): 19 s on 16 vCPUs (AMD EPYC)."]}}